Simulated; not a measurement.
{"material": "amorphous Si₆₉Al₂₅B₆ oxide", "family": "silicate glasses and oxynitrides", "design": {"base": "Si", "second": "Al", "second_percent": 25, "third": "B", "third_percent": 6, "fourth": null, "fourth_percent": 0, "nitrogen": 0}, "nominal_atomic_percent": {"Al": 8.79, "B": 2.11, "O": 64.85, "Si": 24.25}, "method": "One cell of this glass, which learned potentials quenched from the melt and DFT then relaxed. One cell's values scatter about the glass's. Springs kept the hot anions from pairing. So fast a quench leaves more disorder than a real glass has, and the composition may really crystallise or unmix. VASP then calculated the cells in r²SCAN+rVV10 at one k-point, without spin. A cell counts as relaxed if no force is over 0.15 eV/Å. A learned potential proposes how the ions follow a strain or a field, and directions in which it slides are pinned. That can leave one cell's modulus a fifth too high. The moduli are Voigt's averages, an upper bound. Neighbours are counted within 1.32 times the cation's usual distance to its three nearest anions, and their means are over the cations. The mean bond length averages each kind of bond's median. The formation energy is from the elements' crystals and molecules, whose runs had their own cutoff and k-meshes, with no correction. The electrons' responses are plain r²SCAN's. The spectrum is of independent electrons on a finer mesh, with the empty bands raised by HSE06's shift. Tauc's line is fitted where α is 30,000 to 200,000 per cm, and no gap is given where it ends well below the cells' lowest transitions. The index is at 633 nm, from ε∞ in a finite field, with that spectrum's dispersion.", "check_against_measurements": {"summary": "Against measurements on dense films and bulk glasses of oxides and oxynitrides, this method's mean error, and its root-mean-square error in a change, were: density 1% low and 5% (45 cases); Young's modulus 18% low and 21% (29 cases); index 1% high and 3% (34 cases); dielectric constant κ 3% low and 37% (76 cases); Tauc gap 13% low and 23% (31 cases, and 1 with no value). Over amorphous materials of all sorts, they were 1% high and 2% for 50 bond lengths, and 1% high and 13% for 53 coordination numbers. No formation energy or thermal conductivity was compared.", "properties": {"density": {"bar": "met", "least_change_taken_as_resolved": "12%"}, "Young's modulus": {"bar": "missed, with an error in a change of 21% (23% among films), against a bar of 11% and 64% for predicting no change", "least_change_taken_as_resolved": "26%"}, "refractive index": {"bar": "missed, with an error in a change of 4.1% among films, against a bar of 3.5% and 19% for predicting no change", "least_change_taken_as_resolved": "7%"}, "dielectric constant κ": {"bar": "missed, with an error in a change of 37% (45% among films), against a bar of 15% and 90% for predicting no change", "least_change_taken_as_resolved": "57%"}, "Tauc gap": {"bar": "missed, with an error in a change of 23%, against a bar of 9% and 39% for predicting no change", "least_change_taken_as_resolved": "26%"}, "mean bond length": {"bar": "missed, with an error in a change of 2.7% among films, against a bar of 2% and 22% for predicting no change", "least_change_taken_as_resolved": "4%"}, "mean coordination number": {"bar": "missed, with an error in a change of 13% (15% among films), against a bar of 10% and 69% for predicting no change", "least_change_taken_as_resolved": "17%"}}}, "atoms_in_the_cell": {"Al": 10, "B": 2, "O": 66, "Si": 24}, "density_g_per_cm3": 2.279, "youngs_modulus_gpa": 74.4, "mean_coordination": 3.944, "mean_bond_length_angstrom": 1.639, "formation_energy_ev_per_atom": -2.986, "static_dielectric_constant": 4.346, "refractive_index": 1.488, "tauc_gap_ev": 6.661, "bulk_modulus_gpa": 54.486, "shear_modulus_gpa": 29.236, "electronic_dielectric_constant": 2.191, "hse06_gap_between_levels_at_gamma_ev": 6.297, "failures": [], "structure_from_the_learned_potential": {"cubic_cell_side_angstrom": 11.399, "positions_angstrom": {"Al": [[8.122, 0.16, 5.626], [1.17, 3.496, 1.694], [4.307, 3.517, 0.605], [2.598, 2.329, 9.757], [4.94, 4.907, 5.546], [0.636, 7.414, 4.455], [6.865, 3.731, 7.897], [9.505, 5.515, 5.821], [4.687, 0.652, 10.095], [5.385, 7.057, 3.19]], "B": [[7.127, 2.599, 0.423], [6.064, 2.838, 2.7]], "O": [[2.166, 10.884, 2.634], [3.554, 11.037, 4.871], [0.216, 4.21, 2.951], [3.98, 4.13, 4.371], [0.465, 6.807, 2.685], [9.005, 4.038, 5.08], [2.229, 6.546, 0.587], [0.946, 1.831, 1.487], [11.114, 6.72, 0.199], [6.483, 4.031, 6.01], [4.36, 5.121, 0.037], [0.704, 4.264, 0.229], [6.905, 6.554, 2.54], [1.064, 4.409, 7.007], [10.988, 10.446, 2.741], [6.019, 3.036, 1.271], [0.843, 11.366, 4.852], [0.647, 11.0, 0.328], [6.988, 3.491, 3.402], [3.504, 5.379, 6.735], [1.104, 1.685, 10.197], [6.644, 9.239, 0.083], [8.071, 6.395, 5.945], [6.259, 7.868, 7.074], [10.236, 5.695, 7.35], [3.151, 2.755, 6.658], [5.008, 2.116, 3.155], [8.675, 8.086, 1.359], [5.188, 8.79, 3.353], [4.878, 10.111, 6.967], [4.432, 10.575, 10.942], [0.539, 5.576, 9.388], [7.355, 8.537, 4.717], [4.102, 6.374, 2.328], [5.576, 6.487, 4.956], [7.454, 5.022, 8.917], [8.669, 0.469, 9.645], [7.751, 5.954, 0.114], [7.754, 11.228, 7.262], [5.123, 1.175, 6.384], [2.69, 3.861, 8.973], [7.371, 10.09, 2.52], [7.878, 2.359, 7.965], [2.508, 1.834, 3.962], [1.197, 8.807, 1.355], [3.657, 7.918, 7.25], [5.231, 8.783, 9.247], [3.063, 3.472, 1.975], [10.737, 6.101, 4.631], [10.173, 1.462, 0.098], [9.397, 5.688, 2.264], [7.579, 1.353, 0.615], [4.433, 7.863, 0.128], [8.917, 10.533, 0.478], [9.732, 4.747, 10.424], [2.251, 7.095, 5.02], [6.281, 10.846, 4.807], [3.962, 2.143, 10.961], [11.336, 8.901, 4.818], [6.155, 0.768, 9.242], [9.548, 10.892, 4.945], [5.216, 3.233, 8.132], [1.274, 6.915, 7.379], [3.58, 1.174, 8.697], [7.73, 1.731, 5.103], [7.536, 3.418, 10.876]], "Si": [[10.964, 10.41, 4.385], [0.887, 10.337, 1.768], [2.244, 0.221, 4.079], [6.879, 7.343, 5.697], [4.906, 11.12, 5.732], [0.333, 5.647, 7.815], [5.016, 8.679, 7.681], [7.618, 3.285, 4.938], [8.162, 6.557, 1.57], [10.776, 5.538, 3.066], [7.596, 0.857, 8.492], [0.375, 1.191, 0.137], [2.575, 4.061, 7.4], [8.124, 4.867, 10.366], [4.362, 2.035, 7.508], [2.654, 6.906, 6.555], [5.157, 9.134, 10.834], [6.516, 9.555, 3.764], [7.886, 9.473, 1.091], [3.59, 2.891, 3.461], [8.856, 0.603, 11.221], [11.213, 5.278, 10.781], [3.844, 6.481, 0.749], [0.919, 7.272, 1.121]]}}, "structure_relaxed_by_dft": {"cubic_cell_side_angstrom": 11.378, "positions_angstrom": {"Al": [[8.074, 0.147, 5.598], [1.179, 3.477, 1.705], [4.301, 3.523, 0.6], [2.592, 2.33, 9.738], [4.935, 4.897, 5.548], [0.645, 7.39, 4.44], [6.852, 3.741, 7.872], [9.502, 5.495, 5.825], [4.681, 0.663, 10.085], [5.356, 7.04, 3.193]], "B": [[7.105, 2.6, 0.416], [6.062, 2.839, 2.696]], "O": [[2.157, 10.853, 2.621], [3.548, 11.016, 4.85], [0.214, 4.169, 2.963], [3.983, 4.123, 4.368], [0.476, 6.761, 2.682], [9.013, 4.015, 5.083], [2.221, 6.544, 0.568], [0.957, 1.813, 1.489], [11.075, 6.689, 0.207], [6.484, 4.029, 5.99], [4.356, 5.121, 0.015], [0.705, 4.244, 0.241], [6.88, 6.556, 2.542], [1.045, 4.407, 6.991], [10.948, 10.452, 2.725], [6.002, 3.043, 1.267], [0.833, 11.345, 4.839], [0.631, 10.972, 0.315], [6.989, 3.5, 3.388], [3.49, 5.362, 6.716], [1.1, 1.682, 10.175], [6.652, 9.209, 0.089], [8.066, 6.372, 5.901], [6.269, 7.841, 7.079], [10.203, 5.703, 7.363], [3.12, 2.739, 6.641], [5.012, 2.109, 3.16], [8.682, 8.067, 1.375], [5.163, 8.773, 3.361], [4.879, 10.079, 6.934], [4.443, 10.57, 10.944], [0.549, 5.573, 9.38], [7.338, 8.532, 4.719], [4.084, 6.343, 2.323], [5.56, 6.48, 4.957], [7.436, 5.03, 8.895], [8.652, 0.475, 9.627], [7.749, 5.935, 0.129], [7.714, 11.212, 7.242], [5.113, 1.178, 6.366], [2.679, 3.856, 8.953], [7.36, 10.067, 2.516], [7.865, 2.37, 7.943], [2.5, 1.83, 3.948], [1.162, 8.781, 1.366], [3.665, 7.889, 7.257], [5.233, 8.785, 9.239], [3.068, 3.468, 1.969], [10.736, 6.079, 4.642], [10.151, 1.475, 0.109], [9.374, 5.67, 2.292], [7.563, 1.354, 0.618], [4.428, 7.861, 0.143], [8.917, 10.516, 0.476], [9.716, 4.715, 10.398], [2.266, 7.092, 4.999], [6.274, 10.837, 4.789], [3.956, 2.15, 10.939], [11.314, 8.878, 4.772], [6.143, 0.797, 9.23], [9.512, 10.866, 4.937], [5.198, 3.253, 8.088], [1.272, 6.907, 7.355], [3.578, 1.177, 8.684], [7.702, 1.721, 5.072], [7.512, 3.412, 10.843]], "Si": [[10.929, 10.394, 4.37], [0.869, 10.316, 1.76], [2.234, 0.218, 4.066], [6.872, 7.326, 5.689], [4.898, 11.103, 5.715], [0.327, 5.65, 7.809], [5.022, 8.66, 7.674], [7.616, 3.278, 4.922], [8.151, 6.542, 1.585], [10.76, 5.502, 3.08], [7.58, 0.868, 8.471], [0.372, 1.188, 0.135], [2.558, 4.055, 7.38], [8.108, 4.861, 10.343], [4.348, 2.038, 7.487], [2.659, 6.898, 6.539], [5.161, 9.125, 10.828], [6.499, 9.537, 3.754], [7.892, 9.451, 1.094], [3.592, 2.884, 3.458], [8.84, 0.607, 11.204], [11.191, 5.255, 10.764], [3.834, 6.474, 0.741], [0.906, 7.246, 1.121]]}}, "run_times": ["melt and quench on the learned potential PET-MAD-S 1.6 (with VASP's single points, to correct its pressure), 6 runs (97 to 102 atoms): 5,555 to 7,754 s each on 4 vCPUs (AMD EPYC).", "r²SCAN+rVV10 relaxation in VASP, 6 runs (97 to 102 atoms): 246 to 356 s each on 16 vCPUs (AMD EPYC, Intel Xeon).", "r²SCAN response to a field in VASP, 4 runs (97 to 102 atoms): 981 to 1,810 s each on 16 vCPUs (AMD EPYC, Intel Xeon).", "r²SCAN+rVV10 force constants in VASP, 4 runs (97 to 102 atoms): 355 to 779 s each on 16 vCPUs (AMD EPYC, Intel Xeon).", "r²SCAN+rVV10 elastic constants in VASP, 6 runs (97 to 102 atoms): 605 to 1,428 s each on 16 vCPUs (AMD EPYC, Intel Xeon).", "HSE06 levels in VASP, 4 runs (97 to 102 atoms): 80 to 209 s each on 16 vCPUs (AMD EPYC, Intel Xeon).", "r²SCAN optical spectrum in VASP, 4 runs (97 to 102 atoms): 375 to 2,052 s each on 16 vCPUs (AMD EPYC, Intel Xeon).", "r²SCAN response to a field in VASP (again, by damped steps, as the Born charges had missed their sum rule), 3 runs (97 to 102 atoms): 953 to 3,114 s each on 16 vCPUs (AMD EPYC, Intel Xeon)."]}